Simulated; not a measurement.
{"formula": "AgV(SO4)2", "space_group": "R-3", "property": "electric field gradients and quadrupole couplings", "method": {"name": "r²SCAN+U (U = 1 eV on V)", "program": "dft", "known_error": "In our tests on 74 crystals, none a known magnet or with a U, 83 quadrupole couplings lay typically 10% from the measured ones, but small ones can be far off, and in four salts with nearly degenerate d orbitals Fe's Mössbauer splittings were mostly 1.6 to 3 times too large."}, "notes": ["The gradients are for atoms at rest. Vzz is the tensor's principal value of largest size. A coupling is the size of eQVzz/h, for the isotope's tabulated quadrupole moment Q (Stone, IAEA, INDC(NDS)-0833, 2021). A site's number counts its element's sites in the structure's order.", "The gradients are those of the magnetic state, whose order, uneven filling of the orbitals or slight distortion can give a site a gradient or an asymmetry that the structure's symmetry forbids. Where it makes a site's atoms differ, the largest is given. An NQR line leaves out the hyperfine field of that order, which would split it.", "The remaining notes are on the crystal's structure and ground state.", "In our tests on oxides, the gap in r²SCAN with a U missed measured ones by 0.5 eV on average, and was about as often too wide as too narrow.", "r²SCAN+U can choose the wrong magnetic order, or give one to a crystal that really has none."], "caution": "The crystal's structure or ground state is in some doubt; see the notes after the results.", "values": {"sites": {"Ag": {"Vzz_1e21_V_per_m2": 4.14, "asymmetry": 0.0}, "V": {"Vzz_1e21_V_per_m2": 7.33, "asymmetry": 0.0, "Vzz_axis": "along c", "isotope": "51V", "quadrupole_coupling_size_MHz": 9.21, "highest_NQR_line_MHz": 1.97}, "S": {"Vzz_1e21_V_per_m2": -3.13, "asymmetry": 0.0, "isotope": "33S", "quadrupole_coupling_size_MHz": 5.25, "highest_NQR_line_MHz": 2.63}, "O1": {"Vzz_1e21_V_per_m2": 12.1, "asymmetry": 0.0, "isotope": "17O", "quadrupole_coupling_size_MHz": 7.51, "highest_NQR_line_MHz": 2.25}, "O2": {"Vzz_1e21_V_per_m2": 14.0, "asymmetry": 0.21, "isotope": "17O", "quadrupole_coupling_size_MHz": 8.67, "highest_NQR_line_MHz": 2.58}}}, "structure": {"cell": {"a": 4.747, "c": 21.765}, "sites": [["Ag", "3a", 0, 0, 0], ["V", "3b", 0, 0, 0.5], ["S", "6c", 0, 0, 0.2451], ["O", "6c", 0, 0, 0.3118], ["O", "18f", 0.0215, 0.305, 0.2216]], "relaxed_in": "r²SCAN+U (U = 1 eV on V)", "starting_structure": "a calculated one from the Alexandria database"}, "ground_state": {"method": "r²SCAN+U", "program": "dft", "energy_above_hull_meV_per_atom": 7, "magnetic_order": "ferromagnetic", "kind_of_order_is_decided_in_this_method": false}, "notes_on_the_results": {"notes": ["By Löwdin's projections, V's d orbitals hold 3.15 electrons, and dxy + dx²−y² − (dxz + dyz)/2 − dz² is +0.54, with z along the axis of Vzz. These counts move charge from anions to cations, so they compare only between sites with like neighbours, and to about 0.03 electron. A positive imbalance makes Vzz more positive, but uneven p orbitals, which aren't counted, often outweigh it.", "The remaining notes are on the crystal's structure and ground state.", "The crystal lies 7 meV per atom above another structure of this formula, one from the Materials Project in space group C2/m.", "The magnetic order is undecided, since the lowest states are too close to rank with confidence.", "The electrons with a U may settle in several states, and this is the lowest that a search found in this cell."]}, "run_times": {"this_property": ["r²SCAN+U single point with electric field gradients (12 atoms, 256 k-points, spin-polarised): 10 s on 16 vCPUs (AMD EPYC).", "r²SCAN+U single point (12 atoms, 256 k-points, spin-polarised): 12 s on 16 vCPUs (AMD EPYC).", "Together these used 5.9 vCPU-minutes."]}}